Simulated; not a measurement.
{"formula": "C14H10FN3O", "space_group": "P-1", "property": "spin–orbit splittings at the band edges", "method": {"name": "r²SCAN with spin–orbit coupling", "program": "dft", "known_error": "In our tests on 11 semiconductors with no atom heavier than tellurium, r²SCAN's split-off energies were typically 5% under the measured ones (in Carrier and Wei, arXiv:cond-mat/0403409), while its gaps are usually too narrow, and its spin splittings have had only one test against measurement (Sakano et al., arXiv:1205.3005)."}, "notes": ["The bands, and so the gap, were made self-consistent with spin–orbit coupling, with no atom moved.", "The crystal has an inversion, which with time reversal keeps every level twofold, so no band's spins are split.", "Coordinates of k are in the reciprocal axes of the conventional cell."], "caution": "The crystal's structure or ground state is in some doubt; see the notes after the results.", "structure": {"cell": {"a": 6.137, "b": 9.116, "c": 10.945, "alpha": 66.77, "beta": 79.71, "gamma": 87.21}, "sites": [["C", "2i", 0.0284, 0.4058, 0.375], ["C", "2i", 0.0193, 0.7795, 0.0777], ["C", "2i", 0.0113, 0.9604, 0.3181], ["C", "2i", 0.0589, 0.354, 0.1736], ["C", "2i", 0.0653, 0.9017, 0.218], ["C", "2i", 0.0669, 0.6476, 0.7062], ["C", "2i", 0.0873, 0.1894, 0.8067], ["C", "2i", 0.2014, 0.0724, 0.6052], ["C", "2i", 0.2466, 0.4632, 0.3364], ["C", "2i", 0.243, 0.8542, 0.0372], ["C", "2i", 0.2794, 0.4075, 0.1356], ["C", "2i", 0.2977, 0.2247, 0.7289], ["C", "2i", 0.3482, 0.1637, 0.6302], ["C", "2i", 0.3706, 0.4639, 0.2164], ["H", "2i", 0.0681, 0.6, 0.53], ["H", "2i", 0.1288, 1.0321, 0.3351], ["H", "2i", 0.1983, 0.7484, 0.8731], ["H", "2i", 0.2365, 0.693, 0.6757], ["H", "2i", 0.2537, 0.0279, 0.5265], ["H", "2i", 0.3208, 0.5041, 0.4006], ["H", "2i", 0.3762, 0.4017, 0.045], ["H", "2i", 0.3906, 0.9999, 0.1109], ["H", "2i", 0.4201, 0.292, 0.7468], ["H", "2i", 0.5414, 0.5077, 0.1853], ["O", "2i", 0.3852, 0.8569, 0.9398], ["N", "2i", 0.04, 0.7014, 0.9055], ["N", "2i", 0.0752, 0.288, 0.9853], ["N", "2i", 0.2621, 0.9228, 0.1255], ["F", "2i", 0.446, 0.805, 0.4465]], "relaxed_in": "r²SCAN+rVV10", "starting_structure": "a measured one from the Crystallography Open Database"}, "values": {"r²SCAN_gap_without_the_coupling_eV": 1.84, "r²SCAN_gap_with_the_coupling_eV": 1.85, "valence_top_at": "near k = (0.52, 0.23, 0.44)", "conduction_bottom_at": "zone-boundary point k = (0.5, −0.5, 0)", "valence_spin_splitting_meV": 0, "valence_spin_splitting_coefficient_α_eV_Å": 0, "conduction_spin_splitting_meV": 0, "conduction_spin_splitting_coefficient_α_eV_Å": 0}, "ground_state": {"method": "r²SCAN+rVV10", "program": "dft", "energy_above_hull_meV_per_atom": 272, "magnetic_order": "none"}, "notes_on_the_results": {"notes": ["Without the coupling, neither edge is a threefold level that lies clear of the other bands, so no split-off energy is given.", "The remaining notes are on the crystal's structure and ground state.", "Its volume ends 8% smaller and its cell's c ends 6% shorter than in the measured structure from which it began. The calculation leaves out thermal and zero-point expansion.", "In our tests on crystals of molecules, so narrow a gap in r²SCAN+rVV10 was typically 25 to 40% narrower than HSE06's, which may itself be too narrow."]}, "run_times": {"this_property": ["r²SCAN single point, 2 runs (58 atoms): 14 s (24 k-points) and 28 s (84 k-points) on 16 vCPUs (Intel Xeon).", "r²SCAN single point with band energies, 4 runs (58 atoms, 24 k-points): from 17 s (bands at 15 k-points) to 69 s (bands at 86 k-points) on 16 vCPUs (Intel Xeon), summing to 2.2 min.", "r²SCAN+SOC single point with band energies (58 atoms, 24 k-points, with a search for the band edges over many further k-points): 45 s on 16 vCPUs (Intel Xeon).", "Together these used 59 vCPU-minutes."]}}